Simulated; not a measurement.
{"formula": "Cs2RbIrO4", "space_group": "I-4m2", "property": "Mössbauer parameters", "of": {"nucleus": "193Ir"}, "method": {"name": "r²SCAN", "program": "dft", "known_error": "These runs use the DFT code's usual PAW data, as the ground state did."}, "notes": ["The hyperfine field rests on the calculated magnetic order, leaves out its orbital and dipolar parts, which can be as large, and isn't given as a value. It has hardly been tested at this nucleus, and may be several times off.", "Spin–orbit coupling is left out, which can move the gradients at and beside Ir. In our tests it moved some heavy elements' by next to nothing, and Bi's in Bi₂Se₃ by over half.", "The gradients are those of the magnetic state, whose order, uneven filling of the orbitals or slight distortion can give a site a gradient or an asymmetry that the structure's symmetry forbids.", "The gradient at Ir depends on how its open d shell is filled, which spin–orbit coupling, left out here, can change. In our tests on four salts of Fe with nearly degenerate d orbitals, the splittings were mostly 1.6 to 3 times too large.", "The remaining notes are on the crystal's structure and ground state.", "The magnetic orders were compared without spin–orbit coupling, which is strong on Ir, and can change which is lowest.", "r²SCAN can choose the wrong magnetic order, or give one to a crystal that really has none."], "caution": "The crystal's structure or ground state is in some doubt; see the notes after the results.", "structure": {"cell": {"a": 6.779, "c": 7.638}, "sites": [["Cs", "2a", 0, 0, 0], ["Cs", "2c", 0, 0.5, 0.25], ["Rb", "2b", 0, 0, 0.5], ["Ir", "2d", 0, 0.5, 0.75], ["O", "8h", 0.3067, 0.8067, 0.25]], "relaxed_in": "r²SCAN", "starting_structure": "a calculated one from the Alexandria database"}, "values": {"sites": {"Ir": {"isomer_shift_mm_per_s": 2.79, "quadrupole_splitting_mm_per_s": 4.13, "Vzz_1e21_V_per_m2": 26.8, "asymmetry": 0, "Vzz_axis": "along c", "contact_hyperfine_field_T": null}}}, "ground_state": {"method": "r²SCAN", "program": "dft", "energy_above_hull_meV_per_atom": 12, "magnetic_order": "antiferromagnetic"}, "notes_on_the_results": {"notes": ["The parameters are for atoms at rest. Velocities are for the γ ray of 73 keV. The splitting has the sign of eQVzz, for the ground level's tabulated quadrupole moment Q of +751 mb (Stone, IAEA, INDC(NDS)-0833, 2021).", "At Ir the calculation gives a contact hyperfine field of size 29.0 T.", "By Löwdin's projections in the DFT code, Ir's d orbitals hold 6.82 electrons, and dxy + dx²−y² − (dxz + dyz)/2 − dz² is −1.12, with z along the axis of Vzz. These counts move charge from anions to cations, so they compare only between sites with like neighbours, and to about 0.03 electron. A positive imbalance makes Vzz more positive, but uneven p orbitals, which aren't counted, often outweigh it.", "The isomer shift is against Ir metal, from the density at the nucleus by a straight line that is fitted to the measured shifts of 7 sites. So few sites make the known error itself unsure, and five of them are complex ions, which we calculated in salts of our own choice.", "The remaining notes are on the crystal's structure and ground state.", "Without a U, the gap in r²SCAN of a compound with moments on an open d shell can be several times too narrow."]}, "run_times": {"this_property": ["r²SCAN single point with electric field gradients (16 atoms, 108 k-points, spin-polarised): 66 s on 4 vCPUs (Intel Xeon).", "r²SCAN single point (16 atoms, 108 k-points, spin-polarised): 50 s on 16 vCPUs (Intel Xeon).", "Together these used 18 vCPU-minutes."]}}